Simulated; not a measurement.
{"formula": "ZrTi5Ir6", "space_group": "Immm", "property": "orbital make-up of the electronic states", "method": {"name": "r²SCAN, with Löwdin's projections of the states", "program": "our DFT code", "known_error": "In our tests on 61 crystals, our DFT code and VASP agreed within 0.05 eV on a centre and 1 point on a share nine times in ten, but another choice of orbitals often changes a share by 10 to 60% of itself, and typically moves a centre by 0.1 eV, or by 0.3 for an early metal's d and 0.7 for a metal's p."}, "notes": ["Our DFT code projects the states on free atoms' orbitals, made orthogonal by Löwdin's method, and our own script averages over energy, so counts and shares are approximate.", "A shell's centre is the mean energy of the middle 80% of its filled states, over all its element's atoms, and its marks are the means around their 10% and 90% points. Its count includes its share of the bonds, so a formally empty shell has one too.", "Energies are from the Fermi level, and states are counted down to −12 eV, or −17 for Zr 4d and Ti 3d. A shell may have gaps between its marks, so its centre is a mean and needn't be a level. Weight in a distant band can pull a mark far out, and the centre too.", "Densities of states are of both spins, and are converged to about 5%, except beside narrow peaks and in dips. Those at the Fermi level are averaged over about 0.1 eV, so beside a steep edge they take in its tail.", "The rest of the states lies in shells that aren't named, such as most elements' outer s, or in no orbital, as between the atoms. Most metals' empty p shells aren't projected on, so their neighbours' counts and shares take in part of that weight.", "These states are calculated without spin–orbit coupling, which would split Ir 5d."], "caution": "The crystal's structure or ground state is in some doubt; see the notes after the results.", "structure": {"cell": {"a": 4.227, "b": 7.01, "c": 12.382}, "sites": [["Zr", "2a", 0, 0, 0], ["Ti", "2d", 0.5, 0, 0.5], ["Ti", "4i", 0, 0, 0.3177], ["Ti", "4j", 0.5, 0, 0.1534], ["Ir", "4h", 0, 0.2153, 0.5], ["Ir", "8l", 0, 0.2726, 0.169]], "relaxed_in": "r²SCAN", "starting_structure": "a calculated one from the Alexandria database"}, "values": {"filled_shells": {"Zr 4d": {"electrons_per_atom": 3.2, "centre_eV": -2.73, "lower_mark_eV": -5.4, "upper_mark_eV": -0.3}, "Ti 3d": {"electrons_per_atom": 2.8, "centre_eV": -2.7, "lower_mark_eV": -5.2, "upper_mark_eV": -0.3}, "Ir 5d": {"electrons_per_atom": 8.0, "centre_eV": -3.43, "lower_mark_eV": -5.2, "upper_mark_eV": -1.6}}, "states_at_the_fermi_level_per_eV_per_atom": 0.65, "mean_states_per_eV_per_atom_in_ranges_from_the_fermi_level": {"−1.5 to 0 eV": 0.61, "−0.3 to 0 eV": 0.73, "0 to 0.3 eV": 0.52, "0 to 1.5 eV": 0.96}, "shares_at_the_fermi_level_percent": {"Ti 3d": 54, "Ir 5d": 20, "Zr 4d": 9, "the rest": 17}, "states_at_the_fermi_level_per_eV_per_atom_of_its_element": {"Zr 4d": 0.71, "Ti 3d": 0.83, "Ir 5d": 0.26}}, "ground_state": {"method": "r²SCAN", "program": "our DFT code", "energy_above_hull_meV_per_atom": 24, "magnetic_order": "antiferromagnetic"}, "notes_on_the_results": {"notes": ["Within 1.5 eV of the Fermi level the density of states, per eV and atom and averaged over about 0.1 eV, is highest (1.84) at +1.30 eV. Within 1.5 eV of the Fermi level it is lowest (0.40) at +0.30 eV.", "The remaining notes are on the crystal's structure and ground state.", "Only some starts reach its moments, and DFT often gives such a metal moments that the real one lacks, so this one's may not be real."]}, "run_times": {"this_property": ["Our DFT code, r²SCAN single point with density of states (24 atoms, 135 k-points, 960-point k-mesh for the density of states, spin-polarised): 4.3 min on 16 vCPUs (AMD EPYC)."]}}